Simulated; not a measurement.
{"formula": "Rb3AuO", "space_group": "Pm-3m", "property": "spin–orbit splittings at the band edges", "method": {"name": "r²SCAN with spin–orbit coupling", "program": "dft", "known_error": "In our tests on 11 semiconductors with no atom heavier than tellurium, r²SCAN's split-off energies were typically 5% under the measured ones (in Carrier and Wei, arXiv:cond-mat/0403409), while its gaps are usually too narrow, and its spin splittings have had only one test against measurement (Sakano et al., arXiv:1205.3005)."}, "notes": ["The bands, and so the gap, were made self-consistent with spin–orbit coupling, with no atom moved.", "The crystal has an inversion, which with time reversal keeps every level twofold, so no band's spins are split.", "The remaining notes are on the crystal's structure and ground state.", "A real form can lie above another if it is made at high pressure or temperature. DFT can also misrank two forms, as r²SCAN puts rutile above anatase, and hcp Co above bcc.", "The ground state's two gaps alone don't show whether spin–orbit coupling has inverted the bands."], "caution": "Some of these results are doubtful; see the notes after them.", "structure": {"cell": {"a": 5.45}, "sites": [["Rb", "3c", 0, 0.5, 0.5], ["Au", "1a", 0, 0, 0], ["O", "1b", 0.5, 0.5, 0.5]], "relaxed_in": "r²SCAN+rVV10", "starting_structure": "a measured one from the Crystallography Open Database"}, "values": {"r²SCAN_gap_without_the_coupling_eV": 0.24, "r²SCAN_gap_with_the_coupling_eV": 0.19, "valence_top_at": "Γ", "conduction_bottom_at": "X", "valence_split_off_energy_eV": 0.004, "valence_spin_splitting_meV": 0, "valence_spin_splitting_coefficient_α_eV_Å": 0, "conduction_spin_splitting_meV": 0, "conduction_spin_splitting_coefficient_α_eV_Å": 0}, "ground_state": {"method": "r²SCAN+rVV10", "program": "dft", "energy_above_hull_meV_per_atom": 35, "magnetic_order": "none"}, "notes_on_the_results": {"notes": ["In so narrow a gap the coupling may have inverted the bands, which this calculation doesn't check.", "Without the coupling, the valence edge at Γ is a threefold level. With it, the edge there is twofold, counting spins, and a fourfold level lies 4.0 meV lower, which is the split-off energy. The coupling has the reverse of its sign in p orbitals, so papers often give this energy a minus sign.", "Without the coupling, the conduction edge isn't a threefold level that lies clear of the other bands, so it gets no split-off energy.", "The remaining notes are on the crystal's structure and ground state.", "Another structure of this formula, one built by analogy with a form of Rb₃OCl, in space group Pnma, lies 27 meV per atom below the crystal.", "In r²SCAN+rVV10, a gap as narrow as this crystal's is often half the real one, or less."]}, "run_times": {"this_property": ["r²SCAN single point, 2 runs (5 atoms): 4 s (54 k-points) and 8 s (256 k-points) on 4 vCPUs (AMD EPYC).", "r²SCAN single point with band energies, 3 runs (5 atoms, 128 k-points): from 8 s (bands at 48 k-points) to 8 s (bands at 6 k-points) on 4 vCPUs (AMD EPYC), summing to 24 s.", "r²SCAN+SOC single point with band energies (5 atoms, 5×5×5 k-mesh, with a search for the band edges over many further k-points): 6 s on 16 vCPUs (AMD EPYC).", "Together these used 4.0 vCPU-minutes."]}}